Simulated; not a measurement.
{"formula": "CrO3", "space_group": "Ama2", "property": "Pockels effect", "method": {"name": "r²SCAN perturbation theory for χ⁽²⁾, the Raman tensors and the Born charges, and r²SCAN+rVV10 finite displacements for the vibrations at Γ, in a clamped cell at 0 K and at low optical frequency", "program": "The DFT code, with our own scripts for combining those by Veithen, Gonze and Ghosez's formula", "known_error": "In our tests on ten bulk crystals with gaps over 1.5 eV in r²SCAN, a main entry was typically 16% from the measured one and 0.6 to 1.3 times it, but three or four times off against films of AlN and GaN, and other entries were rougher."}, "notes": ["r is in Voigt's notation, with x, y and z along a, b and c. Symmetry gives the entries that aren't listed, and all change sign in the inverted crystal.", "Each largest value is over all polarisations of the light and directions of the field. The field's sense, which isn't given, is the one that makes r positive, and its parts' signs follow that.", "A field E changes the refractive index n by −n³rE/2.", "The remaining notes are on the crystal's structure and ground state.", "The gap in r²SCAN+rVV10 is typically 20 to 30% too narrow, by our tests."], "structure": {"cell": {"a": 5.684, "b": 8.253, "c": 4.683}, "sites": [["Cr", "4b", 0.25, 0.1033, 0], ["O", "4a", 0, 0, 0.1158], ["O", "4b", 0.25, 0.1192, 0.6679], ["O", "4b", 0.25, 0.2778, 0.1313]], "relaxed_in": "r²SCAN+rVV10", "starting_structure": "a calculated one from the Materials Project"}, "values": {"largest_r_pm_per_V": 3.16, "largest_n3r_pm_per_V": 27.5, "largest_n3r_over_the_permittivity_along_the_field_pm_per_V": 3.18, "of_the_largest_r": {"light_polarised": "at θ = 45° from z and φ = 0° from x", "field": "at θ = 85° from z and φ = 0° from x", "electrons_part_pm_per_V": 2.19, "ions_part_pm_per_V": 0.96, "clamped_permittivity_along_the_field": 11.0, "vibrations_that_give_most": [{"frequency_cm-1": 690, "part_pm_per_V": 1.95, "kinetic_energy": "82% on O and 18% on Cr"}, {"frequency_cm-1": 87, "part_pm_per_V": -0.64, "kinetic_energy": "99% on O"}]}, "of_the_largest_n3r": {"light_polarised": "at θ = 55° from z and φ = 0° from x", "field": "at θ = 81° from z and φ = 0° from x", "refractive_index": 2.095, "r_pm_per_V": 2.99, "electrons_part_pm_per_V": 2.13, "ions_part_pm_per_V": 0.86, "vibrations_that_give_most": [{"frequency_cm-1": 690, "part_pm_per_V": 1.82, "kinetic_energy": "82% on O and 18% on Cr"}, {"frequency_cm-1": 87, "part_pm_per_V": -0.6, "kinetic_energy": "99% on O"}]}, "of_the_largest_n3r_over_the_permittivity": {"light_polarised": "at θ = 64° from z and φ = 0° from x", "field": "at θ = 28° from z and φ = 0° from x", "refractive_index": 2.165, "r_pm_per_V": 1.72, "electrons_part_pm_per_V": 1.77, "ions_part_pm_per_V": -0.04, "clamped_permittivity_along_the_field": 5.5, "vibrations_that_give_most": [{"frequency_cm-1": 690, "part_pm_per_V": 0.73, "kinetic_energy": "82% on O and 18% on Cr"}, {"frequency_cm-1": 1068, "part_pm_per_V": 0.35, "kinetic_energy": "79% on O and 21% on Cr"}]}, "r_pm_per_V": {"r51": -3.15, "r13": -0.85, "r42": 0.81, "r33": 0.37, "r23": -0.02}, "electrons_parts_pm_per_V": {"r51": -2.15, "r13": -1.38, "r42": -0.22, "r33": 0.12, "r23": -0.21}, "ions_parts_pm_per_V": {"r51": -1.0, "r13": 0.53, "r42": 1.04, "r33": 0.25, "r23": 0.19}, "refractive_indices_for_light_polarised": {"along a": 2.277, "along b": 1.897, "along c": 1.826}}, "measured": ["Measured on CrO3 (Ama2): refractive index 1.634 (film, at 193 nm).", "Measured on CrO3 (Ama2): refractive index 1.722 (film, at 248 nm).", "Measured on CrO3 (Ama2): refractive index 1.874 (film, at 564 nm)."], "ground_state": {"method": "r²SCAN+rVV10", "program": "dft", "energy_above_hull_meV_per_atom": 43, "magnetic_order": "none"}, "notes_on_the_results": {"notes": ["The electrons' response keeps r²SCAN's own gap, which is about 2.3 eV on its k-mesh, though a mesh can miss the band edges. The cell is clamped, as above its acoustic resonances, so the part that a piezoelectric strain adds is left out."]}, "run_times": {"this_property": ["r²SCAN DFPT Raman tensors and χ⁽²⁾ with their ground state (8 atoms, 100 k-points, further k-points of its own for the field's response): 22 s on 16 vCPUs (AMD EPYC).", "r²SCAN+rVV10 finite-difference Γ-point phonons with their ground state (8 atoms, 144 k-points): 34 s on 16 vCPUs (AMD EPYC).", "r²SCAN DFPT permittivity and Born charges with their ground state (8 atoms, 144 k-points, further k-points of its own for the field's response): 9 s on 16 vCPUs (AMD EPYC).", "Together these used 17 vCPU-minutes."]}}